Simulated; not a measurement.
{"formula": "ScTiSbO6", "space_group": "P-31c", "property": "point defect", "of": {"defect": "N on O's site"}, "method": {"name": "r²SCAN supercell at one k-point, searched from several starting structures in PBEsol, relaxed in VASP, given its energies by single points in our DFT code, corrected for its size, and set against HSE06's band edges", "program": "VASP 6.6.1 for the supercells' structures, with our DFT code for their energies, our DFT code for the band edges and the permittivity, our DFT code for the search for higher spins, and pydefect 0.10.1 for the correction", "known_error": "Twenty-four acceptors' levels were 0.26 eV from measured ones on average, and mostly too deep; formation energies were 0.5 eV off for Schottky and Frenkel pairs, nearly all in halides, and a like calculation of neutral oxygen vacancies was 0.8 eV off. All those tests but the oxygen vacancies' had VASP's energies for the supercells, and not our DFT code's. For those energies the cells weren't relaxed again in our DFT code, which would usually change the energies only slightly. A capture's relaxation and emission peak are more sensitive to that."}, "notes": ["Charges from +3 to −1 were calculated, in a supercell of 72 atoms whose images lie 10.2 Å apart. There, at one mean-value k-point, away from Γ, VASP relaxed 15 defect structures with PBEsol, and then, with r²SCAN, the best at each charge that the defect held. A relaxation stops, often at its first step in the second functional, once it is predicted to gain under 4 meV more in the first or 8 meV in the second, and that gain is counted. One that runs out of steps may have up to 50 meV left. The size correction (after Kumagai and Oba) uses a static permittivity of 27 to 28 by axis.", "The remaining notes are on the crystal's structure and ground state.", "In a wide-gap oxide of Ti, V, Nb, Ta, Mo or W, the gap in r²SCAN is typically 0 to 15% below the measured edge of absorption, by our tests."], "caution": "Some of these results are doubtful; see the notes after them.", "structure": {"cell": {"a": 5.103, "c": 9.12}, "sites": [["Sc", "2b", 0, 0, 0], ["Ti", "2c", "1/3", "2/3", 0.25], ["Sb", "2d", "2/3", "1/3", 0.25], ["O", "12i", 0.0025, 0.3497, 0.1334]], "relaxed_in": "r²SCAN", "starting_structure": "a calculated one from the Alexandria database"}, "values": {"host_band_gap_eV": 4.44, "stable_charges": null, "transition_levels": [{"charges": "+3/+2", "above_valence_band_eV": null, "below_conduction_band_eV": null}, {"charges": "+2/+1", "above_valence_band_eV": null, "below_conduction_band_eV": null}, {"charges": "+1/0", "above_valence_band_eV": null, "below_conduction_band_eV": null}, {"charges": "0/-1", "above_valence_band_eV": 2.23, "below_conduction_band_eV": 2.2}], "formation_energy_with_fermi_level_at_valence_band_top_eV": {"+3": null, "+2": null, "+1": null, "0": 3.75, "-1": 5.98}, "formation_energy_with_fermi_level_in_mid_gap_eV": null, "growth_for_these_energies": {"favours_the_defect": "most", "chemical_potentials_from_elements_at_0_K_eV": {"N": -1.03, "O": -2.14}, "in_equilibrium_with": ["the phases into which the crystal would decompose, in its place", "N₂ gas at 1000 K and 1 bar", "solid ScSbO₄ from OQMD", "solid Sb₂O₃ from the Materials Project", "solid Sc₁₁Sb₃O₂₄ (structure by analogy)"]}, "unpaired_electrons": {"+3": null, "+2": null, "+1": null, "0": 1, "-1": 0}, "capture_of_a_carrier": {"charge_before": -1, "captures": "hole", "zero_phonon_line_eV": 2.23, "relaxation_energy_eV": 1.13, "mean_phonon_energy_meV": 60, "huang_rhys_factor": 18.8, "classical_barrier_to_nonradiative_capture_eV": 0.27, "emission_peak_if_radiative_eV": 1.11, "emission_width_at_300_K_eV": 0.67}}, "ground_state": {"method": "r²SCAN", "program": "our DFT code", "energy_above_hull_meV_per_atom": 58, "magnetic_order": "none"}, "notes_on_the_results": {"notes": ["Aligned by the mean electrostatic potential, HSE06's valence-band top lies 0.73 eV below r²SCAN's, and its conduction-band bottom 0.53 eV above r²SCAN's, whose gap is 3.17 eV with the supercell's settings. These values leave out spin–orbit coupling, which hardly changes the ground state's gap. Unless it is said below, a deep level stays put while those edges move, so its depth changes by that edge's shift.", "The formation energies and levels are from single points in our DFT code with r²SCAN, at the same k-point, on the structures that VASP relaxed: the perfect cell's and the defect's at charges of +3, +2, +1, 0 and −1. The elements' energies are our DFT code's too, as the chemical potentials are. The structures, the spins, the orbitals that decide which states count and the relaxation that follows a capture are VASP's. So are r²SCAN's own gap and band edges above, and the energy by which the perfect crystal traps a carrier, which therefore compares only roughly with the energies here.", "At a charge of −1, it has 1 Ti at 1.85 Å, 1 Sb at 1.98 Å and 1 Sc at 2.11 Å, where O had 1 Ti at 1.97 Å, 1 Sb at 1.98 Å and 1 Sc at 2.15 Å. At a charge of 0, with one unpaired electron and 73% of the atoms' spin on one N, it has 1 Sb at 2.03 Å, 1 Ti at 2.04 Å and 1 Sc at 2.20 Å, where O had 1 Ti at 1.97 Å, 1 Sb at 1.98 Å and 1 Sc at 2.15 Å. At a charge of +2, with one unpaired electron and 61% of the atoms' spin on one N, it has 1 O at 1.34 Å and 1 Sc at 2.34 Å, where O had 1 Ti at 1.97 Å, 1 Sb at 1.98 Å and 1 Sc at 2.15 Å (of which 1 Ti is now 2.62 Å away and 1 Sb is now 2.24 Å away), and lies 0.8 Å off the site, and one O atom has moved 0.8 Å towards the defect's site. At a charge of +3, with two unpaired electrons and 83% of the atoms' spin on one N and one O, it has 1 O at 1.26 Å, where O had 1 Ti at 1.97 Å, 1 Sb at 1.98 Å and 1 Sc at 2.15 Å (of which 1 Sc is now 2.53 Å away, 1 Ti is now 2.55 Å away and 1 Sb is now 2.54 Å away), and lies 0.9 Å off the site, and one O atom has moved 0.8 Å towards the defect's site.", "These energies put the crystal 58 meV per atom above its competing phases of other formulas, so it is taken as level with them, which narrows the chemical potentials' range or fixes them.", "Where a closed shell's last filled and first empty orbitals lay close in energy and were at least partly localised, our DFT code relaxed it in r²SCAN both without spin and as a triplet. For the charge of +3, where they lay 0.91 eV apart, the triplet was then relaxed in VASP too, and there it lies 0.40 eV lower than the closed shell, and so takes its place. No state with opposed spins and no net moment was sought.", "At a charge of −1 the defect can capture a hole from the valence-band top, which frees 2.23 eV. The atoms then move, by 2.2 amu^½ Å in mass-weighted distance, and give 1.13 eV to phonons, so the emission peaks at 1.11 eV. Of that relaxation, 0.35 eV is the correction for the cell's size, mostly for the ions' polarisation beyond it. The motion and its forces are only those within the cell. By the forces that set off that motion, the phonons' mean energy is 60 meV, and so the Huang–Rhys factor is 19. That makes the band 0.61 eV wide at half its height in the cold, and 0.67 eV at 300 K. The two states' parabolas cross 0.27 eV up, which is the classical barrier to capture without light. Any error in HSE06's gap passes into these energies. Stiff modes rule the phonons' mean energy, so the Huang–Rhys factor is a lower bound. The hole is taken from its band's edge, though by this method it first traps itself in this crystal, by 0.67 eV, which would lower the zero-phonon line by as much. In our tests in GaN, this method's emission peaks were 0.15 to 0.9 eV too low.", "The closed shell at a charge of +1 came out unstable beside a stable open one, from whose structure it wasn't started. So a lower form or spin of it may have been missed, and its energy and levels aren't settled. That charge may be the lowest in mid-gap, so the energy there isn't settled.", "These numbers aren't settled, and are only for information. In mid-gap the formation energy came out at 3.75 eV.", "N₂ and O₂ are taken as no richer than at 1000 K and 1 bar, and all else is at 0 K. With the Fermi level near enough to the valence-band top its energy is below zero, so it would form until it had pushed the Fermi level back. No growth is in equilibrium with so unstable a crystal. Its own atoms' chemical potentials are on average 0.06 eV higher than those that are used, and one element's may be many times that, which would shift the formation energies, but not the levels.", "Its structure at a charge of +1 isn't described here, and may differ by bonds that are broken or made. No charge more positive than +3 was calculated, though it may reach one, so a level may be missing, and the formation energy too high. Each charge's spin was chosen at a k-point that splits degenerate levels, and in PBEsol unless another came close there or a triplet was run as above, so a higher one may be the true one. Only the nearest neighbours are listed, so longer bonds may be left out. In such a compound of Ti, HSE06's gap may be too wide as well as too narrow, and the levels' depths err with it. The edges' error also passes into the formation energies of charged states, and of those with a shallow or localised carrier.", "With two or more holes, this defect may have a lower structure than the search found, since the atoms around it can then bond or move in more ways than were tried. So the values that this is likeliest to change aren't given, and the others are for the structures that were found."]}, "run_times": {"this_property": ["Our DFT code, r²SCAN single point (18 atoms, 48 k-points): 11 s on 4 vCPUs (Intel Xeon).", "Our DFT code, HSE06 single point with band energies (18 atoms, 32 k-points, bands at 1 k-point): 31 s on 16 vCPUs (Intel Xeon).", "Our DFT code, r²SCAN single point with band energies (18 atoms, 144 k-points, bands at 4 k-points): 23 s on 4 vCPUs (Intel Xeon).", "Our DFT code, r²SCAN DFPT Γ-point phonons, permittivity and Born charges with their ground state (18 atoms, 48 k-points, further k-points of its own for the field's response): 26 s on 16 vCPUs (AMD EPYC).", "pydefect, finite-size charge corrections, 19 runs: 1 to 4 s each on 4 vCPUs (AMD EPYC), summing to 37 s.", "Our DFT code, r²SCAN relaxation of a supercell's atoms, to compare its spins, 2 runs (72 atoms, 1 k-point): 51 s (3 steps) and 6.7 min (spin-polarised, 5 steps) on 4 vCPUs (Intel Xeon).", "Our DFT code, r²SCAN single point, 6 runs (72 atoms, 1 k-point): from 23 s (charged cell) to 86 s (spin-polarised, charged cell) on 4 vCPUs (Intel Xeon), summing to 4.2 min.", "Its runs, timed or not, include those on the perfect crystal, and any on an element, but not those behind its hull of competing phases."]}}